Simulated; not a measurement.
{"formula": "MgNiAl4O8", "space_group": "R3m", "property": "infrared spectrum", "method": {"name": "r²SCAN+U (U = 2.4 eV on Ni), from the harmonic vibrations at Γ and the Born charges, with those charges from Berry phases, and with the electronic permittivity in HSE06", "program": "dft", "known_error": "In our tests of r²SCAN on 200 measured infrared and Raman lines of 41 crystals, half of the frequencies were within 1.6% and nine in ten within 7%, soft ones worst, but no intensity was compared with a measurement; none of those tests was on a magnet."}, "notes": ["In our tests HSE06's electronic permittivity was 5% below the measured one in MnO, and 7 to 25% below PBEsol+U's in four oxides.", "By symmetry, the optical modes are 10A1 + 13E, seen in both Raman and infrared spectra; and 3A2, seen in neither.", "Only a few kinds of bond are examined in naming a mode's motion, so it may also stretch others.", "The lines are at their harmonic, transverse frequencies. Stability away from Γ wasn't calculated. Intensities are areas, averaged over directions and for a mole of the formula as it's written. A relative one has the largest as 100, and is null where symmetry forbids the line. Brackets give the direction of the field that is absorbed. Only the main shares of the kinetic energy are given.", "The remaining notes are on the crystal's structure and ground state.", "In our tests on oxides of divalent Mn or Ni, the gap in r²SCAN with a U was mostly too narrow, by up to 1.8 eV.", "r²SCAN+U can choose the wrong magnetic order, or give one to a crystal that really has none."], "structure": {"cell": {"a": 5.691, "c": 14.063}, "sites": [["Mg", "3a", 0, 0, 0], ["Ni", "3a", 0, 0, 0.3759], ["Al", "3a", 0, 0, 0.7565], ["Al", "9b", 0.1624, 0.8376, 0.2114], ["O", "3a", 0, 0, 0.1376], ["O", "3a", 0, 0, 0.6229], ["O", "9b", 0.1612, 0.8388, 0.4693], ["O", "9b", 0.1797, 0.8203, 0.9494]], "relaxed_in": "r²SCAN+U (U = 2.4 eV on Ni)", "starting_structure": "a calculated one from the Alexandria database"}, "values": {"infrared_active_lines": 23, "strongest_line_cm-1": 484, "its_intensity_km_per_mol": 2482, "total_intensity_km_per_mol": 9785, "highest_polar_longitudinal_frequency_cm-1": 847, "lines": [{"frequency_cm-1": 203, "symmetry": "E (⊥ c)", "relative_intensity": 1, "raman_active": true, "kinetic_energy": "Ni 50%, Al 33%, O 15%"}, {"frequency_cm-1": 246, "symmetry": "A2", "relative_intensity": null, "raman_active": false, "kinetic_energy": "Al 72%, O 28%"}, {"frequency_cm-1": 264, "symmetry": "A1 (∥ c)", "relative_intensity": 3, "raman_active": true, "kinetic_energy": "Ni 46%, Mg 22%, Al 17%"}, {"frequency_cm-1": 294, "symmetry": "E (⊥ c)", "relative_intensity": 9, "raman_active": true, "kinetic_energy": "O 41%, Mg 25%, Al 24%"}, {"frequency_cm-1": 309, "symmetry": "A1 (∥ c)", "relative_intensity": 3, "raman_active": true, "kinetic_energy": "O 44%, Mg 27%, Al 27%"}, {"frequency_cm-1": 316, "symmetry": "E (⊥ c)", "relative_intensity": 0, "raman_active": true, "kinetic_energy": "Al 55%, O 26%, Mg 17%"}, {"frequency_cm-1": 324, "symmetry": "E (⊥ c)", "relative_intensity": 0, "raman_active": true, "kinetic_energy": "Al 52%, O 33%"}, {"frequency_cm-1": 375, "symmetry": "A2", "relative_intensity": null, "raman_active": false, "kinetic_energy": "O 97%"}, {"frequency_cm-1": 380, "symmetry": "E (⊥ c)", "relative_intensity": 0, "raman_active": true, "kinetic_energy": "O 82%, Al 18%"}, {"frequency_cm-1": 400, "symmetry": "E (⊥ c)", "relative_intensity": 16, "raman_active": true, "kinetic_energy": "O 85%"}, {"frequency_cm-1": 442, "symmetry": "A1 (∥ c)", "relative_intensity": 55, "raman_active": true, "kinetic_energy": "O 51%, Ni 30%, Al 16%"}, {"frequency_cm-1": 454, "symmetry": "E (⊥ c)", "relative_intensity": 50, "raman_active": true, "kinetic_energy": "O 77%, Al 18%", "motion": "stretches Al–O"}, {"frequency_cm-1": 484, "symmetry": "E (⊥ c)", "relative_intensity": 100, "raman_active": true, "kinetic_energy": "O 66%, Al 29%", "motion": "stretches Al–O"}, {"frequency_cm-1": 514, "symmetry": "A1 (∥ c)", "relative_intensity": 19, "raman_active": true, "kinetic_energy": "O 48%, Al 31%, Mg 19%", "motion": "stretches Al–O"}, {"frequency_cm-1": 525, "symmetry": "A2", "relative_intensity": null, "raman_active": false, "kinetic_energy": "O 75%, Al 25%", "motion": "stretches Al–O"}, {"frequency_cm-1": 542, "symmetry": "E (⊥ c)", "relative_intensity": 4, "raman_active": true, "kinetic_energy": "Al 50%, O 25%, Mg 24%"}, {"frequency_cm-1": 549, "symmetry": "A1 (∥ c)", "relative_intensity": 1, "raman_active": true, "kinetic_energy": "Al 46%, O 43%"}, {"frequency_cm-1": 601, "symmetry": "E (⊥ c)", "relative_intensity": 1, "raman_active": true, "kinetic_energy": "O 88%"}, {"frequency_cm-1": 605, "symmetry": "E (⊥ c)", "relative_intensity": 0, "raman_active": true, "kinetic_energy": "O 59%, Al 40%", "motion": "stretches Al–O"}, {"frequency_cm-1": 617, "symmetry": "A1 (∥ c)", "relative_intensity": 14, "raman_active": true, "kinetic_energy": "O 69%, Al 31%"}, {"frequency_cm-1": 630, "symmetry": "A1 (∥ c)", "relative_intensity": 17, "raman_active": true, "kinetic_energy": "Al 81%"}, {"frequency_cm-1": 641, "symmetry": "E (⊥ c)", "relative_intensity": 70, "raman_active": true, "kinetic_energy": "O 83%, Al 16%", "motion": "stretches Al–O"}, {"frequency_cm-1": 674, "symmetry": "A1 (∥ c)", "relative_intensity": 16, "raman_active": true, "kinetic_energy": "O 79%", "motion": "stretches Mg–O and Al–O"}, {"frequency_cm-1": 711, "symmetry": "E (⊥ c)", "relative_intensity": 11, "raman_active": true, "kinetic_energy": "O 80%", "motion": "stretches Mg–O and Al–O"}, {"frequency_cm-1": 717, "symmetry": "A1 (∥ c)", "relative_intensity": 2, "raman_active": true, "kinetic_energy": "O 97%", "motion": "stretches Al–O"}, {"frequency_cm-1": 778, "symmetry": "A1 (∥ c)", "relative_intensity": 0, "raman_active": true, "kinetic_energy": "O 98%", "motion": "stretches Mg–O and Al–O"}]}, "ground_state": {"method": "r²SCAN+U", "program": "dft", "energy_above_hull_meV_per_atom": 36, "magnetic_order": "antiferromagnetic"}, "notes_on_the_results": {"notes": ["The Born charges, as means over directions and each element's atoms, are 2.04 for Mg, 1.74 for Ni, 2.90 for Al and −1.92 for O."]}, "run_times": {"this_property": ["r²SCAN+U finite-difference Γ-point phonons with their ground state (28 atoms, 32 k-points, spin-polarised): 1.7 min on 16 vCPUs (AMD EPYC).", "r²SCAN+U single point with Berry-phase polarisation (28 atoms, 4×4×4 k-mesh, spin-polarised): 19 s on 4 vCPUs (Intel Xeon).", "r²SCAN+U single point with Berry-phase polarisation, 22 runs (28 atoms, 4×4×4 k-mesh, spin-polarised): 8 to 44 s each on 16 vCPUs, summing to 6.9 min.", "HSE06 single point (28 atoms, 16 k-points, spin-polarised): 14 s on 16 vCPUs (AMD EPYC).", "HSE06 DFPT permittivity and Born charges with their ground state (28 atoms, 16 k-points, further k-points of its own for the field's response, spin-polarised): 2.1 min on 32 vCPUs (Intel Xeon).", "Together these used 3.5 vCPU-hours."]}}